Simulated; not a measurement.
{"material": "amorphous SiO₂/largely crystalline HfO₂ with an oxide layer of U, at 3.6×10¹⁴ cations/cm²", "family": "thinner and thicker dipole layers between amorphous silica and largely crystalline hafnia", "design": {"dopant": "U", "codopant": null, "share": 50, "cations": 4}, "added_cations_1e14_per_cm2": {"U": 3.63}, "method": "Learned potentials made this structure. NEP89 quenched the two films, and PET-MAD relaxed them, and then, with every mass set to 25 u, melted the middle of the stack at 5000 K, held it at 3200 K for 4.5 ps, cooled it to 1400 K in 9 ps and then to 100 K, and relaxed it. r²SCAN at 500 eV (PAW, Γ point, dipole correction) then relaxed it for up to 12 steps, towards 0.12 eV/Å. Atoms tagged 0 stayed where the potentials put them, and those tagged 2 moved as one body. The undoped stacks' and crystalline oxides' values were calculated beforehand in the DFT code, with the same PAW files. A threshold shift is the vacuum step of a blank, which is the same stack with a layer of HfO₂, less this stack's. The blank's layer has as many cations as this one. What HSE06 adds to the blank is taken from a blank with eight. No cell was tested for whether bonds still join the silica to the hafnia.", "check_against_measurements": "At this dose the method failed its check. With La, Al and Y, mean shifts from the blank were 0.165 V off, where predicting no shift gives 0.166, though the three came out in the measured order. From the stack with no layer, which wasn't the check's zero, they were 0.05 V off. The measured values were interpolated or scaled from other doses, and the other elements and quantities are unchecked at this one. No measured shift was compared for U.", "limits": "There is no silicon channel, gate metal or fixed charge, and the layer was put at the interface by hand. The potentials have no explicit long-range electrostatics. PET-MAD's energies favour large dipoles more than r²SCAN's do, so it probably exaggerates differences between layers. The slab's free faces can set its gap. The melt's height is fixed by an assumed volume for each oxide, which the added thickness mostly repeats.", "note": "This is one small glass. Its step scatters from glass to glass by 0.6 to 1.2 V, depending on the layer, so only the mean of many is a prediction. A state's shares are as the DFT code divides it among the atoms, and another division would give other shares.", "zero_of_the_shifts": "The blank only adds HfO₂ to HfO₂, which should shift nothing, yet its vacuum step lies 0.21 ± 0.05 V from that of the stack with no layer, for an unknown cause. So the zero of these shifts is unsure by about that much, and those from the blank were mostly more negative than the measured ones.", "threshold_shift_of_all_cells_V": {"mean": -0.295, "standard_error": 0.068, "cells": 122, "mean_from_the_stack_with_no_layer": -0.094}, "r2SCAN": {"vacuum_step_hafnia_less_silica_eV": -0.792, "slab_gap_eV": 1.307, "highest_filled_state_shares": {"O": 0.96, "Si": 0.0, "Hf": 0.04, "U": 0.0}, "lowest_empty_state_shares": {"O": 0.09, "Si": 0.0, "Hf": 0.0, "U": 0.9}, "threshold_shift_V": -0.38, "largest_force_left_eV_per_angstrom": 0.116, "dopants": {"U": {"effective_coordination_number": 3.82, "oxygen_bond_angstrom": 1.971, "share_of_its_oxygens_on_Si": 0.0, "share_of_its_oxygens_on_Hf": 0.57}}, "Si_O_Si_bridges": 47, "oxygens_on_one_Si": 2, "O_O_bonds": 0}, "structure_from_the_learned_potentials": {"cell_angstrom": [10.5, 10.5, 29.0], "elements": "O Si O Si O O O Si O O Si Si O O Si Si O Si O Si O O O O O O Si O O Si Si O Si O O O O O O O O O Si O Si Si Si Si O O O O O O O O Si Si O O O O Si Si O O Si O O O O Si O O Hf O Hf O O O O O O O Hf Hf O Hf O O O O O O O O O O O Hf O Hf O O O Hf Hf O Hf O Hf O O O O Hf O O O O O Hf Hf Hf O Hf O Hf O O O O O Hf Hf O Hf Hf Hf O Hf O Hf O O O U O O U O O O O O U O O O U", "tags": "1001101011100111000101100011100111001000000110010111100010001011001111101211211111111112221221112222222121112221222121212221111122212112222111221111111111111111", "positions_angstrom": [[6.056, 1.069, 12.396], [8.084, 5.656, 6.763], [2.458, 1.23, 7.959], [0.753, 1.725, 12.002], [2.737, 4.942, 12.004], [4.621, 7.228, 5.668], [2.581, 3.164, 9.977], [8.967, 0.831, 7.348], [3.915, 7.378, 12.351], [4.047, 6.108, 10.087], [3.05, 3.426, 11.512], [7.81, 8.662, 6.965], [7.625, 8.585, 8.598], [8.416, 6.783, 10.889], [3.08, 6.378, 11.375], [6.576, 9.164, 9.671], [8.011, 5.58, 8.392], [2.859, 3.557, 5.93], [8.404, 7.239, 6.436], [7.95, 6.443, 12.456], [5.014, 1.647, 7.406], [8.616, 8.482, 16.0], [9.995, 2.744, 12.076], [6.356, 9.006, 6.333], [0.539, 3.223, 8.128], [4.599, 8.04, 8.132], [5.994, 2.408, 11.457], [9.258, 4.407, 10.297], [6.293, 6.319, 12.362], [5.016, 5.669, 6.082], [3.93, 6.607, 8.558], [5.708, 8.102, 10.501], [1.225, 7.392, 9.373], [7.066, 4.384, 17.18], [9.648, 1.973, 6.399], [4.716, 5.544, 7.66], [0.956, 1.015, 10.524], [10.43, 6.488, 9.116], [6.643, 5.344, 5.998], [5.637, 10.237, 8.921], [2.336, 6.854, 8.316], [2.965, 3.714, 7.542], [6.07, 1.26, 8.553], [7.369, 3.176, 11.74], [5.469, 7.672, 12.036], [10.417, 3.417, 6.609], [4.815, 8.59, 6.602], [9.933, 9.816, 12.747], [9.85, 0.458, 8.642], [7.368, 10.012, 10.796], [8.396, 10.296, 13.138], [2.135, 2.444, 12.405], [1.746, 7.133, 10.892], [3.967, 4.629, 5.335], [7.546, 1.38, 7.906], [0.984, 8.976, 9.207], [6.995, 10.258, 12.343], [3.644, 0.997, 6.817], [3.87, 9.921, 6.387], [9.304, 4.615, 6.378], [4.62, 3.173, 11.799], [1.226, 3.705, 5.627], [9.014, 5.873, 9.655], [8.851, 3.813, 11.742], [8.76, 9.914, 6.56], [3.258, 1.998, 5.571], [0.171, 10.242, 9.844], [6.04, 8.994, 12.908], [5.941, 2.154, 9.866], [8.708, 5.042, 12.803], [6.8, 6.417, 15.742], [2.073, 2.758, 8.494], [6.75, 1.482, 17.448], [3.399, 8.949, 21.843], [0.178, 8.344, 15.557], [3.427, 0.842, 18.251], [1.647, 7.835, 22.128], [6.775, 10.488, 15.352], [3.691, 5.192, 15.513], [9.934, 9.566, 11.131], [10.028, 4.615, 17.921], [5.706, 2.933, 15.168], [5.177, 2.434, 19.958], [7.434, 6.594, 18.568], [0.058, 8.666, 19.44], [3.573, 9.866, 19.557], [9.753, 6.035, 15.722], [10.397, 10.422, 23.231], [8.646, 4.019, 23.657], [5.145, 4.019, 23.665], [5.539, 10.257, 19.632], [8.649, 1.213, 23.606], [1.649, 9.273, 23.655], [5.034, 7.806, 20.033], [1.665, 6.866, 15.363], [1.783, 7.805, 20.028], [10.396, 8.949, 21.842], [8.646, 9.271, 23.657], [5.146, 6.462, 23.608], [3.398, 5.169, 23.233], [10.394, 1.172, 21.647], [3.399, 10.418, 23.234], [1.644, 6.463, 23.6], [8.545, 2.574, 19.924], [1.643, 1.215, 23.604], [10.31, 2.921, 18.94], [3.492, 6.623, 19.358], [1.928, 9.287, 16.211], [6.897, 10.42, 23.234], [3.399, 3.699, 21.842], [8.645, 2.584, 22.131], [8.13, 10.324, 18.931], [6.893, 3.7, 21.844], [3.399, 1.172, 21.651], [5.147, 9.27, 23.661], [1.306, 0.654, 17.054], [6.892, 6.423, 21.652], [8.081, 7.551, 13.583], [6.894, 8.951, 21.841], [1.146, 10.246, 18.861], [10.396, 6.421, 21.647], [8.646, 7.834, 22.131], [6.895, 5.168, 23.235], [6.773, 8.362, 15.036], [4.765, 8.274, 15.211], [3.304, 7.697, 16.302], [8.701, 8.148, 20.062], [8.252, 10.432, 16.86], [1.65, 4.021, 23.657], [3.398, 6.422, 21.65], [5.15, 1.213, 23.61], [3.295, 1.101, 15.619], [8.648, 6.46, 23.601], [3.357, 2.858, 19.051], [6.846, 8.61, 19.254], [10.398, 3.697, 21.842], [5.147, 7.832, 22.132], [1.648, 2.583, 22.13], [10.398, 5.169, 23.23], [3.672, 4.727, 19.412], [6.887, 1.424, 19.537], [4.608, 6.441, 17.55], [5.146, 2.582, 22.134], [6.895, 1.174, 21.65], [9.906, 1.511, 17.667], [4.411, 3.126, 17.287], [8.569, 6.199, 17.163], [3.428, 8.537, 18.177], [1.55, 2.665, 20.0], [5.07, 1.339, 16.192], [0.025, 8.624, 13.618], [1.672, 2.837, 17.48], [0.421, 0.571, 13.062], [6.68, 8.926, 17.336], [2.04, 5.948, 17.736], [1.41, 4.849, 16.325], [10.197, 10.34, 16.022], [0.926, 3.85, 14.941], [10.269, 7.739, 17.756], [5.404, 4.834, 16.343]]}, "structure_after_r2SCAN": {"cell_angstrom": [10.5, 10.5, 29.0], "elements": "O Si O Si O O O Si O O Si Si O O Si Si O Si O Si O O O O O O Si O O Si Si O Si O O O O O O O O O Si O Si Si Si Si O O O O O O O O Si Si O O O O Si Si O O Si O O O O Si O O Hf O Hf O O O O O O O Hf Hf O Hf O O O O O O O O O O O Hf O Hf O O O Hf Hf O Hf O Hf O O O O Hf O O O O O Hf Hf Hf O Hf O Hf O O O O O Hf Hf O Hf Hf Hf O Hf O Hf O O O U O O U O O O O O U O O O U", "tags": "1001101011100111000101100011100111001000000110010111100010001011001111101211211111111112221221112222222121112221222121212221111122212112222111221111111111111111", "positions_angstrom": [[6.133, 1.018, 12.42], [8.084, 5.656, 6.763], [2.458, 1.23, 7.959], [0.776, 1.686, 12.002], [2.777, 4.919, 11.993], [4.621, 7.228, 5.668], [2.597, 3.151, 9.975], [8.967, 0.831, 7.348], [3.956, 7.348, 12.352], [4.066, 6.099, 10.079], [3.074, 3.396, 11.512], [7.81, 8.662, 6.965], [7.625, 8.585, 8.598], [8.43, 6.74, 10.856], [3.108, 6.362, 11.371], [6.579, 9.164, 9.674], [8.011, 5.58, 8.392], [2.859, 3.557, 5.93], [8.404, 7.239, 6.436], [8.001, 6.377, 12.407], [5.014, 1.647, 7.406], [8.933, 8.218, 15.944], [10.001, 2.68, 12.063], [6.356, 9.006, 6.333], [0.539, 3.223, 8.128], [4.599, 8.04, 8.132], [6.017, 2.352, 11.476], [9.278, 4.361, 10.266], [6.343, 6.297, 12.367], [5.016, 5.669, 6.082], [3.93, 6.607, 8.558], [5.725, 8.094, 10.513], [1.229, 7.39, 9.377], [7.424, 4.112, 17.129], [9.648, 1.973, 6.399], [4.716, 5.544, 7.66], [0.97, 0.996, 10.519], [10.43, 6.488, 9.116], [6.643, 5.344, 5.998], [5.637, 10.237, 8.921], [2.336, 6.854, 8.316], [2.965, 3.714, 7.542], [6.07, 1.26, 8.553], [7.382, 3.146, 11.724], [5.512, 7.652, 12.05], [10.417, 3.417, 6.609], [4.815, 8.59, 6.602], [10.02, 9.748, 12.757], [9.85, 0.458, 8.642], [7.404, 9.988, 10.794], [8.48, 10.216, 13.14], [2.149, 2.42, 12.399], [1.768, 7.116, 10.889], [3.967, 4.629, 5.335], [7.546, 1.38, 7.906], [0.984, 8.976, 9.207], [7.069, 10.198, 12.357], [3.644, 0.997, 6.817], [3.87, 9.921, 6.387], [9.304, 4.615, 6.378], [4.635, 3.105, 11.826], [1.226, 3.705, 5.627], [9.034, 5.834, 9.636], [8.872, 3.755, 11.709], [8.76, 9.914, 6.56], [3.258, 1.998, 5.571], [0.172, 10.234, 9.842], [6.127, 8.937, 12.927], [5.94, 2.125, 9.883], [8.748, 4.982, 12.77], [7.147, 6.142, 15.719], [2.073, 2.758, 8.494], [7.139, 1.168, 17.486], [3.786, 8.515, 21.841], [0.484, 8.133, 15.51], [3.784, 0.507, 18.211], [2.034, 7.401, 22.126], [7.038, 10.219, 15.408], [3.958, 4.846, 15.534], [9.978, 9.526, 11.139], [10.395, 4.331, 17.924], [6.053, 2.686, 15.197], [5.552, 2.05, 19.964], [7.797, 6.256, 18.552], [0.425, 8.292, 19.45], [3.924, 9.55, 19.579], [10.038, 5.711, 15.677], [10.784, 9.988, 23.229], [9.033, 3.585, 23.655], [5.532, 3.585, 23.662], [5.899, 9.888, 19.634], [9.036, 0.779, 23.604], [2.036, 8.839, 23.653], [5.444, 7.383, 20.027], [1.928, 6.605, 15.347], [2.126, 7.381, 20.02], [10.783, 8.515, 21.84], [9.032, 8.837, 23.655], [5.533, 6.028, 23.605], [3.785, 4.735, 23.231], [10.781, 0.738, 21.644], [3.786, 9.984, 23.232], [2.031, 6.029, 23.598], [8.92, 2.211, 19.944], [2.03, 0.781, 23.602], [10.681, 2.656, 19.021], [3.861, 6.281, 19.365], [2.268, 9.028, 16.228], [7.284, 9.986, 23.231], [3.786, 3.265, 21.84], [9.032, 2.15, 22.129], [8.514, 9.964, 18.953], [7.28, 3.266, 21.842], [3.786, 0.738, 21.649], [5.534, 8.836, 23.658], [1.666, 0.355, 17.173], [7.278, 5.989, 21.649], [8.234, 7.478, 13.517], [7.281, 8.517, 21.839], [1.572, 9.87, 18.936], [10.783, 5.987, 21.645], [9.032, 7.4, 22.129], [7.282, 4.734, 23.233], [7.031, 8.103, 15.055], [5.036, 7.952, 15.239], [3.563, 7.395, 16.331], [9.079, 7.762, 20.062], [8.59, 10.104, 16.912], [2.037, 3.587, 23.655], [3.785, 5.988, 21.648], [5.537, 0.779, 23.607], [3.772, 0.818, 15.527], [9.035, 6.026, 23.599], [3.743, 2.522, 19.086], [7.22, 8.237, 19.284], [10.785, 3.263, 21.84], [5.534, 7.398, 22.13], [2.035, 2.149, 22.128], [10.785, 4.735, 23.228], [4.034, 4.386, 19.347], [7.269, 1.058, 19.572], [4.991, 6.098, 17.513], [5.533, 2.148, 22.132], [7.282, 0.74, 21.647], [10.337, 1.211, 17.799], [4.84, 2.786, 17.317], [8.901, 5.895, 17.126], [3.796, 8.195, 18.213], [1.936, 2.286, 20.007], [5.458, 1.035, 16.239], [0.173, 8.566, 13.615], [2.071, 2.574, 17.502], [0.478, 0.525, 13.066], [7.046, 8.603, 17.364], [2.428, 5.722, 17.698], [1.72, 4.562, 16.352], [10.534, 10.069, 16.119], [1.17, 3.523, 15.032], [10.583, 7.459, 17.716], [5.73, 4.535, 16.311]]}, "run_times": ["melt and quench of 2 cells with the learned potential PET-MAD, 64 runs (160 atoms): 1,976 to 4,891 s each on 4 vCPUs (AMD EPYC, Intel Xeon).", "r²SCAN relaxation, 128 runs (160 atoms): 357 to 4,882 s each on 16 vCPUs (AMD EPYC, Intel Xeon).", "HSE06 single point, 4 runs (160 atoms): 571 to 777 s each on 16 vCPUs (AMD EPYC)."]}